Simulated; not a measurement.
{"series": "Mn on Al's site in AlN, at each charge, as a scatterer of heat", "what_changes": "the charge", "about": "These values are gathered from the members' own records, and the series may have further members that aren't given here. A pair of members is compared in the methods that have both. The methods disagree on it if two put it in opposite orders, each by more than any stated margin, and it's otherwise too close to tell if one is within that margin. Signs are counted likewise. A percentage is null where the mean size is within the margin. Agreement between methods doesn't show that they're right.", "quantities": [{"quantity": "the thermal resistivity that 1e20 defects per cm³ add at 300 K, in m K/kW", "methods_and_checks": ["Each value is from VASP's force constants in that method, our T-matrix for one defect, and phono3py's Boltzmann equation, with our own sum over the three lowest branches. HSE06 and PBEsol take part of their force constants from r²SCAN, so the three aren't independent. Scattering by free carriers is left out, and for dopants that give them the measured added resistivity is typically four times r²SCAN's. For other impurities r²SCAN's is typically off by a factor of 1.6, either way. Both missed our pass mark of 1.5. Defects nearly always lower the conductivity, so the tally of signs says little here."], "members": [{"member": "a charge of +2", "r²SCAN": 2.39, "HSE06": 2.38, "PBEsol": 2.73}, {"member": "a charge of 0", "r²SCAN": 3.71, "HSE06": 3.98, "PBEsol": 4.98}, {"member": "a charge of −1", "r²SCAN": 3.09, "HSE06": 3.06, "PBEsol": 3.41}], "agreement": {"all methods": {"on_each_member's_sign": {"agree": 3, "disagree": 0}, "on_each_pair's_order": {"agree": 3, "disagree": 0}}, "HSE06 against r²SCAN": {"on_each_member's_sign": {"agree": 3, "disagree": 0}, "on_each_pair's_order": {"agree": 3, "disagree": 0}, "mean_difference": 0.0767, "mean_absolute_difference_as_percent_of_the_mean_size": 3.4, "mean_absolute_difference_in_changes_between_members_as_percent_of_their_mean_size": 22.7}, "PBEsol against r²SCAN": {"on_each_member's_sign": {"agree": 3, "disagree": 0}, "on_each_pair's_order": {"agree": 3, "disagree": 0}, "mean_difference": 0.643, "mean_absolute_difference_as_percent_of_the_mean_size": 21.0, "mean_absolute_difference_in_changes_between_members_as_percent_of_their_mean_size": 72.0}}}, {"quantity": "the fall in the conductivity, as a mean over directions, at 300 K with 1e20 defects per cm³, in per cent", "methods_and_checks": ["Each value is from VASP's force constants in that method, our T-matrix for one defect, and phono3py's Boltzmann equation, with our own sum over the three lowest branches. HSE06 and PBEsol take part of their force constants from r²SCAN, so the three aren't independent. Scattering by free carriers is left out, and for dopants that give them the measured added resistivity is typically four times r²SCAN's. For other impurities r²SCAN's is typically off by a factor of 1.6, either way. Both missed our pass mark of 1.5. Defects nearly always lower the conductivity, so the tally of signs says little here."], "members": [{"member": "a charge of +2", "r²SCAN": 44.8, "HSE06": 44.3, "PBEsol": 45.7}, {"member": "a charge of 0", "r²SCAN": 55.7, "HSE06": 57.1, "PBEsol": 60.6}, {"member": "a charge of −1", "r²SCAN": 51.2, "HSE06": 50.6, "PBEsol": 51.2}], "agreement": {"margin": 1.0, "all methods": {"on_each_member's_sign": {"agree": 3, "disagree": 0}, "on_each_pair's_order": {"agree": 3, "disagree": 0}}, "HSE06 against r²SCAN": {"on_each_member's_sign": {"agree": 3, "disagree": 0}, "on_each_pair's_order": {"agree": 3, "disagree": 0}, "mean_difference": 0.1, "mean_absolute_difference_as_percent_of_the_mean_size": 1.6, "mean_absolute_difference_in_changes_between_members_as_percent_of_their_mean_size": 18.3}, "PBEsol against r²SCAN": {"on_each_member's_sign": {"agree": 3, "disagree": 0}, "on_each_pair's_order": {"agree": 3, "disagree": 0}, "mean_difference": 1.93, "mean_absolute_difference_as_percent_of_the_mean_size": 3.8, "mean_absolute_difference_in_changes_between_members_as_percent_of_their_mean_size": 45.0}}}, {"quantity": "the guest's mean stiffness against being moved alone, as a change in per cent from that of the atom that it replaces", "methods_and_checks": ["Each value is from VASP's force constants in that method, our T-matrix for one defect, and phono3py's Boltzmann equation, with our own sum over the three lowest branches. HSE06 and PBEsol take part of their force constants from r²SCAN, so the three aren't independent. Scattering by free carriers is left out, and for dopants that give them the measured added resistivity is typically four times r²SCAN's. For other impurities r²SCAN's is typically off by a factor of 1.6, either way. Both missed our pass mark of 1.5."], "members": [{"member": "a charge of +2", "r²SCAN": 32.0, "HSE06": 31.0, "PBEsol": 33.0}, {"member": "a charge of 0", "r²SCAN": -26.0, "HSE06": -25.0, "PBEsol": -28.0}, {"member": "a charge of −1", "r²SCAN": -42.0, "HSE06": -39.0, "PBEsol": -43.0}], "agreement": {"margin": 2.0, "all methods": {"on_each_member's_sign": {"agree": 3, "disagree": 0}, "on_each_pair's_order": {"agree": 3, "disagree": 0}}, "HSE06 against r²SCAN": {"on_each_member's_sign": {"agree": 3, "disagree": 0}, "on_each_pair's_order": {"agree": 3, "disagree": 0}, "mean_difference": 1.0, "mean_absolute_difference_as_percent_of_the_mean_size": 5.0, "mean_absolute_difference_in_changes_between_members_as_percent_of_their_mean_size": 5.4}, "PBEsol against r²SCAN": {"on_each_member's_sign": {"agree": 3, "disagree": 0}, "on_each_pair's_order": {"agree": 3, "disagree": 0}, "mean_difference": -0.667, "mean_absolute_difference_as_percent_of_the_mean_size": 4.0, "mean_absolute_difference_in_changes_between_members_as_percent_of_their_mean_size": 4.1}}}]}